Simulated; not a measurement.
{"formula": "K3LiZn2F8", "space_group": "P-3m1", "property": "effective masses", "method": {"name": "r²SCAN without spin–orbit coupling or phonons, as the bare bands' conductivity masses, averaged over each edge's carriers at 300 K", "program": "The DFT code and BoltzTraP2 26.3.1", "known_error": "We have no test on bands as narrow as its holes', whose masses depend strongly on the functional, and whose real carriers often hop as small polarons, while in our tests the electrons' masses of 12 semiconductors were 8% off HSE06's."}, "notes": ["A carrier's mass is the harmonic mean over directions.", "The distance to the next band is the least at one k-point, among the states within 0.1 eV of the edge.", "Values are capped at 50 mₑ. A heavier mass is only rough, and the interpolation's noise can make it far too light.", "Coordinates of k are in the reciprocal axes of the conventional cell.", "The remaining notes are on the crystal's structure and ground state.", "The gap of a halide in r²SCAN is typically 25 to 35% too narrow, by our tests."], "values": {"electron_mass_mₑ": 0.68, "electron_masses_by_direction_mₑ": {"in the ab plane": 0.66, "along c": 0.72}, "electron_density_of_states_mass_mₑ": 0.67, "effective_density_of_conduction_states_at_300_K_per_cm3": 1.4e+19, "conduction_bottom_at": "Γ", "distance_to_the_next_conduction_band_eV": 2.25, "hole_mass_mₑ": 7.4, "hole_masses_by_direction_mₑ": {"in the ab plane": 5.1, "along c": "over 50"}, "hole_density_of_states_mass_mₑ": 24, "effective_density_of_valence_states_at_300_K_per_cm3": 2.9e+21, "valence_top_at": "near k = (0, 0.09, 0.38)", "distance_to_the_next_valence_band_eV": 0.0}, "structure": {"cell": {"a": 5.688, "c": 7.429}, "sites": [["K", "1a", 0, 0, 0], ["K", "2d", "1/3", "2/3", 0.3729], ["Li", "1b", 0, 0, 0.5], ["Zn", "2d", "1/3", "2/3", 0.7919], ["F", "2d", "1/3", "2/3", 0.0401], ["F", "6i", 0.1623, 0.8377, 0.6721]], "relaxed_in": "r²SCAN", "starting_structure": "a calculated one from the Alexandria database"}, "ground_state": {"method": "r²SCAN", "program": "dft", "energy_above_hull_meV_per_atom": 95, "magnetic_order": "none"}, "notes_on_the_results": {"notes": ["The valence band comes within 0.02 eV of its top at Γ too.", "Holes, whose edge lies at a point near k = (0, 0.09, 0.38): 5.06 mₑ in the ab plane and 92 along c, with a harmonic mean of 7.38. Their band comes within 0.02 eV of that edge at Γ, where the gap counts as direct. Their density-of-states mass, with all bands and valleys, is 24.0 mₑ. At the edge's own wavevector, the next band lies 0.03 eV lower. Among the states within 0.1 eV of the edge, that vertical distance falls to zero."]}, "run_times": {"this_property": ["r²SCAN single point with band energies, 2 runs (14 atoms, 48 k-points): 9 s (bands at 1 k-point) and 14 s (bands at 38 k-points) on 4 vCPUs (Intel Xeon).", "r²SCAN single point with band energies, 4 runs (14 atoms, 48 k-points): from 8 s (bands at 181 k-points) to 15 s (bands at 215 k-points) on 16 vCPUs (Intel Xeon), summing to 44 s.", "BoltzTraP2, band interpolation and Boltzmann transport (14 atoms, 7 bands, 406 irreducible k-points): 5 s on 4 vCPUs (AMD EPYC).", "Together these used 14 vCPU-minutes."]}}